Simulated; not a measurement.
{"series": "Exchange of hydroxide, oxide or water for HF, to give M(IV) with 2 × fluoride, at a net charge of 0", "what_changes": "the element M", "about": "These values are gathered from the members' own records, and the series may have further members that aren't given here. A pair of members is compared in the methods that have both. The methods disagree on it if two put it in opposite orders, each by more than any stated margin, and it's otherwise too close to tell if one is within that margin. Signs are counted likewise. A percentage is null where the mean size is within the margin. Agreement between methods doesn't show that they're right.", "quantities": [{"quantity": "log₁₀ K of exchange, with 12 outer waters", "methods_and_checks": ["Single points in def2-TZVPD and SMD water, with any CCSD(T) in a local approximation (DLPNO) and near its basis limit, on B3LYP-D4's structures and vibrations of the lowest forms that a learned potential proposed, at 25 °C. Any CCSD(T) has ωB97M-V's outer waters. All methods share their arrangements, which scatter by about 6 kJ/mol a solute, so small differences between members may be chance. We found too few measured constants of this sort to check it. As a rough guide, this is the check of our binding constants. Against 553 binding constants that were measured, or follow from measured constants, ωB97M-V's values with 12 outer waters were 2.5 powers of ten off on average (50% of their mean size), with a mean error of +1.8.", {"for": ["Ti"], "about": "The local approximation can err more for a metal's oxo ions than for other species. On seven such reactions it was within 0.04 eV of canonical CCSD(T) for four, and off by 1.0, 2.2 and 2.3 powers of ten for the rest, the last being for HMnO₄'s pKa with no outer waters, which it puts at −2.0 against the canonical −4.3 (about 50% off)."}]}, {"quantity": "log₁₀ K of exchange, with no outer waters", "methods_and_checks": ["Single points in def2-TZVPD and SMD water, with any CCSD(T) in a local approximation (DLPNO) and near its basis limit, on B3LYP-D4's structures and vibrations of the lowest forms that a learned potential proposed, at 25 °C. Each species' form was chosen by ωB97M-V, allowing for outer waters, and so needn't be its lowest without them, or in another method. We found too few measured constants of this sort to check it. As a rough guide, this is the check of our binding constants. Against 553 binding constants that were measured, or follow from measured constants, ωB97M-V's values with no outer waters were 9.3 powers of ten off on average (185% of their mean size), with a mean error of +9.3.", {"for": ["Ti"], "about": "The local approximation can err more for a metal's oxo ions than for other species. On seven such reactions it was within 0.04 eV of canonical CCSD(T) for four, and off by 1.0, 2.2 and 2.3 powers of ten for the rest, the last being for HMnO₄'s pKa with no outer waters, which it puts at −2.0 against the canonical −4.3 (about 50% off)."}], "members": [{"member": "Si", "note": "[SiF(OH)₃] + HF ⇌ [SiF₂(OH)₂] + H₂O.", "ωB97M-V": 4.7, "PBE0-D3(BJ)": 4.6, "r²SCAN-D4": 5.2, "LC-ωPBE-D3(BJ)": 4.5, "CCSD(T)": 5.0}, {"member": "Ti", "note": "[TiF(OH)₃(H₂O)₂] + HF ⇌ [TiF₂(OH)₂(H₂O)₂] + H₂O.", "ωB97M-V": 10.3, "PBE0-D3(BJ)": 10.2, "r²SCAN-D4": 10.9, "LC-ωPBE-D3(BJ)": 10.9, "CCSD(T)": 9.9}, {"member": "Ge", "note": "[GeF(OH)₃(H₂O)] + HF ⇌ [GeF₂(OH)₂(H₂O)₂].", "ωB97M-V": 0.8, "PBE0-D3(BJ)": -0.2, "r²SCAN-D4": 1.8, "LC-ωPBE-D3(BJ)": -0.1, "CCSD(T)": -2.3}, {"member": "Zr", "note": "[ZrF(OH)₃(H₂O)₂] + HF ⇌ [ZrF₂(OH)₂(H₂O)₂] + H₂O.", "ωB97M-V": 11.4, "PBE0-D3(BJ)": 11.1, "r²SCAN-D4": 11.5, "LC-ωPBE-D3(BJ)": 11.9, "CCSD(T)": 11.1}, {"member": "Mo", "note": "[MoF(OH)₃(H₂O)₂] + HF ⇌ [MoF₂(OH)₂(H₂O)₂] + H₂O.", "ωB97M-V": 7.8, "PBE0-D3(BJ)": 7.3, "r²SCAN-D4": 7.9, "LC-ωPBE-D3(BJ)": 8.2}, {"member": "Ru", "note": "[RuF(OH)₃(H₂O)₂] + HF ⇌ [RuF₂(OH)₂(H₂O)₂] + H₂O.", "ωB97M-V": 4.3, "PBE0-D3(BJ)": 4.0, "r²SCAN-D4": 4.7, "LC-ωPBE-D3(BJ)": 4.8}, {"member": "Sn", "note": "[SnF(OH)₃(H₂O)₂] + HF ⇌ [SnF₂(OH)₂(H₂O)₂] + H₂O.", "ωB97M-V": 6.8, "PBE0-D3(BJ)": 6.5, "r²SCAN-D4": 7.2, "LC-ωPBE-D3(BJ)": 7.1, "CCSD(T)": 6.5}, {"member": "Te", "note": "[TeF(OH)₃(H₂O)] + HF ⇌ [TeF₂(OH)₂] + 2 H₂O.", "ωB97M-V": 8.3, "PBE0-D3(BJ)": 7.8, "r²SCAN-D4": 8.1, "LC-ωPBE-D3(BJ)": 9.0, "CCSD(T)": 8.2}, {"member": "Hf", "note": "[HfF(OH)₃(H₂O)₂] + HF ⇌ [HfF₂(OH)₂(H₂O)₂] + H₂O.", "ωB97M-V": 11.2, "PBE0-D3(BJ)": 11.0, "r²SCAN-D4": 11.5, "LC-ωPBE-D3(BJ)": 11.6, "CCSD(T)": 11.1}], "agreement": {"margin": 0.5, "all methods": {"on_each_member's_sign": {"agree": 8, "disagree": 1}, "on_each_pair's_order": {"agree": 33, "disagree": 0, "too_close_to_tell": 3}}, "PBE0-D3(BJ) against ωB97M-V": {"on_each_member's_sign": {"agree": 8, "disagree": 0, "too_close_to_tell": 1}, "on_each_pair's_order": {"agree": 33, "disagree": 0, "too_close_to_tell": 3}, "mean_difference": -0.367, "mean_absolute_difference_as_percent_of_the_mean_size": 5.0, "mean_absolute_difference_in_changes_between_members_as_percent_of_their_mean_size": 7.1}, "r²SCAN-D4 against ωB97M-V": {"on_each_member's_sign": {"agree": 9, "disagree": 0}, "on_each_pair's_order": {"agree": 33, "disagree": 0, "too_close_to_tell": 3}, "mean_difference": 0.356, "mean_absolute_difference_as_percent_of_the_mean_size": 5.5, "mean_absolute_difference_in_changes_between_members_as_percent_of_their_mean_size": 9.5}, "LC-ωPBE-D3(BJ) against ωB97M-V": {"on_each_member's_sign": {"agree": 8, "disagree": 0, "too_close_to_tell": 1}, "on_each_pair's_order": {"agree": 33, "disagree": 0, "too_close_to_tell": 3}, "mean_difference": 0.256, "mean_absolute_difference_as_percent_of_the_mean_size": 6.9, "mean_absolute_difference_in_changes_between_members_as_percent_of_their_mean_size": 12.3}, "CCSD(T) against ωB97M-V": {"on_each_member's_sign": {"agree": 6, "disagree": 1}, "on_each_pair's_order": {"agree": 20, "disagree": 0, "too_close_to_tell": 1}, "mean_difference": -0.571, "mean_absolute_difference_as_percent_of_the_mean_size": 8.6, "mean_absolute_difference_in_changes_between_members_as_percent_of_their_mean_size": 22.8}}}, {"quantity": "the product's shortest bond from the centre to that ligand, in Å", "methods_and_checks": ["B3LYP-D4 in C-PCM water, with no outer waters. Each species' form was chosen by ωB97M-V, allowing for outer waters, and so needn't be its lowest without them, or in another method."], "members": [{"member": "Si", "note": "In [SiF₂(OH)₂].", "B3LYP-D4": 1.599}, {"member": "Ti", "note": "In [TiF₂(OH)₂(H₂O)₂].", "B3LYP-D4": 1.856}, {"member": "Ge", "note": "In [GeF₂(OH)₂(H₂O)₂].", "B3LYP-D4": 1.814}, {"member": "Zr", "note": "In [ZrF₂(OH)₂(H₂O)₂].", "B3LYP-D4": 2.008}, {"member": "Mo", "note": "In [MoF₂(OH)₂(H₂O)₂].", "B3LYP-D4": 1.961}, {"member": "Ru", "note": "In [RuF₂(OH)₂(H₂O)₂].", "B3LYP-D4": 1.915}, {"member": "Sn", "note": "In [SnF₂(OH)₂(H₂O)₂].", "B3LYP-D4": 1.992}, {"member": "Te", "note": "In [TeF₂(OH)₂].", "B3LYP-D4": 2.007}, {"member": "Hf", "note": "In [HfF₂(OH)₂(H₂O)₂].", "B3LYP-D4": 2.009}]}]}